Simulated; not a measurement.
{"formula": "Cs3AgSn2Cl9", "space_group": "P-3m1", "property": "electric field gradients and quadrupole couplings", "method": {"name": "r²SCAN+rVV10", "program": "dft", "known_error": "In our tests on 74 crystals, 83 quadrupole couplings of various elements lay typically 10% from the measured ones, and within 25% four times in five, though small ones can be far off."}, "notes": ["The gradients are for atoms at rest. Vzz is the tensor's principal value of largest size. A coupling is the size of eQVzz/h, for the isotope's tabulated quadrupole moment Q (Stone, IAEA, INDC(NDS)-0833, 2021). A site's number counts its element's sites in the structure's order.", "Spin–orbit coupling is left out, which can move the gradients at and beside Sn. In our tests it moved some heavy elements' by next to nothing, and Bi's in Bi₂Se₃ by over half."], "caution": "Some of these results are doubtful; see the notes after them.", "values": {"sites": {"Cs1": {"Vzz_1e21_V_per_m2": -0.53, "asymmetry": 0.0, "isotope": "133Cs", "quadrupole_coupling_size_MHz": 0.044, "highest_NQR_line_MHz": 0.009}, "Cs2": {"Vzz_1e21_V_per_m2": 0.35, "asymmetry": 0.0, "isotope": "133Cs", "quadrupole_coupling_size_MHz": 0.029, "highest_NQR_line_MHz": 0.006}, "Ag": {"Vzz_1e21_V_per_m2": 1.09, "asymmetry": 0.0}, "Sn": {"Vzz_1e21_V_per_m2": -1.05, "asymmetry": 0.0}, "Cl1": {"Vzz_1e21_V_per_m2": 13.2, "asymmetry": 0.02, "Vzz_axis": "towards a neighbouring Sn", "isotope": "35Cl", "quadrupole_coupling_size_MHz": 26.1, "highest_NQR_line_MHz": 13.0}, "Cl2": {"Vzz_1e21_V_per_m2": 13.1, "asymmetry": 0.0, "Vzz_axis": "along its bonds to Ag and Sn", "isotope": "35Cl", "quadrupole_coupling_size_MHz": 25.9, "highest_NQR_line_MHz": 12.9}}}, "structure": {"cell": {"a": 7.548, "c": 9.259}, "sites": [["Cs", "1a", 0, 0, 0], ["Cs", "2d", "1/3", "2/3", 0.3381], ["Ag", "1b", 0, 0, 0.5], ["Sn", "2d", "1/3", "2/3", 0.8229], ["Cl", "3e", 0.5, 0, 0], ["Cl", "6i", 0.1673, 0.8327, 0.6635]], "relaxed_in": "r²SCAN+rVV10", "starting_structure": "a calculated one from the Alexandria database"}, "ground_state": {"method": "r²SCAN+rVV10", "program": "dft", "energy_above_hull_meV_per_atom": 54, "magnetic_order": "none"}, "notes_on_the_results": {"notes": ["By Löwdin's projections, Cl1's p orbital along the axis of Vzz holds 1.64 electrons, and the two across it 1.89 each on average; Cl2's p orbital along the axis of Vzz holds 1.68 electrons, and the two across it 1.89 each on average. These counts move charge from anions to cations, so they compare only between sites with like neighbours, and to about 0.03 electron. In our tests such counts followed large changes of a gradient, but not always those of about 10%.", "At Cs1, Cs2, Ag and Sn, a coarser mesh of k-points may change the gradient by up to a quarter, or by 0.04 × 10²¹ V/m² where it is small.", "The remaining notes are on the crystal's structure and ground state.", "The ground state's Fermi level lies about 0.4 eV below a gap of about 1.8 eV, with 1 hole between them for every 15 atoms.", "In our runs, under 1% of the halogen-rich crystals that began from a measured structure were metals without moments. So the real crystal may distort, split its valences or take moments, and have a gap, though HSE06 seldom opened one in such a metal's own structure."]}, "run_times": {"this_property": ["r²SCAN+rVV10 single point with electric field gradients, 2 runs (15 atoms): 20 s (243 k-points) and 23 s (525 k-points) on 16 vCPUs (Intel Xeon).", "r²SCAN+rVV10 single point (15 atoms, 243 k-points): 25 s on 16 vCPUs (Intel Xeon).", "Together these used 18 vCPU-minutes."]}}